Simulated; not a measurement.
{"formula": "Sr2LuIrO6", "space_group": "P2_1/c", "property": "electronic permittivity and Born charges", "method": {"name": "HSE06 perturbation theory, with the ions held, on the structure from r²SCAN, in its magnetic order", "program": "dft", "known_error": "In our tests of HSE06 on 15 magnetic insulators, beside four in which it gave no value or didn't finish, the electronic permittivity was typically 6% from the measured one, and no crystal's mean error was much over 10%, except in two compounds of Eu, whose values were 20 and 51% too high, but no tested crystal had a moment on a 4d or 5d metal."}, "notes": ["HSE06, or a U, can also open a gap in a crystal that is really a metal, and an insulator's response then doesn't apply to it.", "The indices and the reflectance, at normal incidence, hold well below the gap and above the vibrations, and the polarisability is by Clausius and Mossotti's relation. A single permittivity is a mean over directions, and the single index and the reflectance follow from the mean electronic permittivity. The principal indices are listed lowest first, and the birefringence is their spread.", "Tensors have x along a and y in the plane of a and b, and a Born tensor is that of the atom at its site's listed position, with a row for each direction of the field. An element's sites are numbered in the structure's order.", "The structure's stability wasn't tested in HSE06.", "The remaining notes are on the crystal's structure and ground state.", "Without a U, r²SCAN can turn an insulating oxide or halide with moments into a metal.", "The magnetic orders were compared without spin–orbit coupling, which is strong on Ir, and can change which is lowest.", "r²SCAN can give a metal moments that are too large, or that the real one lacks, and can choose the wrong order."], "caution": "Some of these results are doubtful; see the notes after them.", "values": {"electronic_permittivity": 5.65, "refractive_index": 2.38, "principal_refractive_indices": [2.338, 2.384, 2.41], "birefringence": 0.072, "reflectance_below_the_gap": 0.166, "electronic_polarisability_Å3_per_formula_unit": 19.4, "electronic_permittivity_tensor": [[5.54, 0, -0.14], [0, 5.68, 0], [-0.14, 0, 5.73]], "born_charges_e": [{"site": "Sr", "mean": 2.54, "tensor": [[2.58, -0.19, -0.1], [-0.07, 2.53, 0.04], [0.06, 0.15, 2.51]]}, {"site": "Lu", "mean": 5.11, "tensor": [[5.13, -0.44, 0.57], [0.28, 5.1, -0.03], [-0.52, 0.18, 5.1]]}, {"site": "Ir", "mean": 5.49, "tensor": [[5.67, 0.49, -0.3], [0.74, 5.34, -0.16], [0.17, 0.04, 5.45]]}, {"site": "O1", "mean": -2.61, "tensor": [[-1.81, -0.09, -0.29], [-0.16, -1.54, 0.18], [-0.22, 0.09, -4.47]]}, {"site": "O2", "mean": -2.69, "tensor": [[-3.33, 1.51, 0.22], [1.45, -2.96, -0.19], [0.21, -0.13, -1.79]]}, {"site": "O3", "mean": -2.54, "tensor": [[-2.84, -1.29, 0.04], [-1.35, -3.25, 0.32], [0.13, 0.3, -1.52]]}]}, "structure": {"cell": {"a": 5.744, "b": 5.744, "c": 9.919, "beta": 125.1}, "sites": [["Sr", "4e", 0.2566, 0.0278, 0.7511], ["Lu", "2a", 0, 0, 0], ["Ir", "2d", 0.5, 0, 0.5], ["O", "4e", 0.1993, 0.0107, 0.2626], ["O", "4e", 0.2641, 0.7068, 0.0327], ["O", "4e", 0.3287, 0.2301, 0.0338]], "relaxed_in": "r²SCAN", "starting_structure": "a calculated one from the Materials Project"}, "ground_state": {"method": "r²SCAN", "program": "dft", "energy_above_hull_meV_per_atom": 0, "magnetic_order": "ferromagnetic"}, "notes_on_the_results": {"notes": ["The crystal has no gap in r²SCAN, and a separate run found one of 0.81 eV in HSE06. That gap is without spin–orbit coupling, which could narrow or close it.", "Where the gap without exact exchange is narrow or closed, as it is here, HSE06's electronic permittivity can be far off.", "The remaining notes are on the crystal's structure and ground state.", "The gap depends on the magnetic order: on the k-points of the final runs in r²SCAN, an order with opposed spins at +18.1 meV per Ir has a gap of about 0.3 eV, where the given order has none.", "By the formula's charges, its Ir has four 5d electrons, and in an octahedron spin–orbit coupling usually leaves such an ion with no moment (J = 0). So the real crystal may well have no moments on Ir, and no order of them. In our tests K₂OsBr₆ and Ba₂YIrO₆ kept their moments even with the coupling, though both are really non-magnetic (Warzanowski et al., doi:10.1103/PhysRevB.108.125120, 2023; and Hammerath et al., arXiv:1707.06027, 2017)."]}, "run_times": {"this_property": ["HSE06 single point (20 atoms, 36 k-points, spin-polarised): 68 s on 16 vCPUs (AMD EPYC).", "HSE06 DFPT permittivity and Born charges with their ground state (20 atoms, 36 k-points, further k-points of its own for the field's response, spin-polarised): 7.5 min on 32 vCPUs (AMD EPYC).", "Together these used 4.3 vCPU-hours."]}}